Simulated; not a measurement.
{"material": "amorphous SiO₂/largely crystalline HfO₂ with an oxide layer of 75% Tl and 25% Al", "family": "dipole layers between amorphous silica and largely crystalline hafnia", "design": {"dopant": "Al", "codopant": "Tl", "share": 75}, "added_cations_1e14_per_cm2": {"Al": 1.81, "Tl": 5.44}, "method": "Learned potentials made this structure. NEP89 quenched the two films, and PET-MAD relaxed them, and then, with every mass set to 25 u, melted the middle of the stack at 5000 K, held it at 3200 K for 4.5 ps, cooled it to 1400 K in 9 ps and then to 100 K, and relaxed it. r²SCAN at 500 eV (PAW, Γ point, dipole correction) then relaxed it for up to 12 steps, towards 0.12 eV/Å. Atoms tagged 0 stayed where the potentials put them, and those tagged 2 moved as one body. The undoped stacks' and crystalline oxides' values were calculated beforehand in the DFT code, with the same PAW files. A threshold shift is the vacuum step of a blank, which is the same stack with a layer of HfO₂, less this stack's.", "check_against_measurements": "This method missed its check: for six elements, differences between mean shifts were 0.32 V off, where 0.25 was allowed and predicting no change gives 0.44. That supports a large change's direction, and not its size. The other quantities are unchecked. Measured with Al alone, in other stacks: +40 mV for each 10¹⁴/cm² (Suarez-Segovia et al., IEEE Electron Device Letters), and +0.12 V for 0.56 nm of its oxide (Zheng et al., IEEE Transactions on Electron Devices, 2022). No measured shift was compared for Tl.", "limits": "There is no silicon channel, gate metal or fixed charge, and the layer was put at the interface by hand. The potentials have no explicit long-range electrostatics. PET-MAD's energies favour large dipoles more than r²SCAN's do, so it probably exaggerates differences between layers. The slab's free faces can set its gap. The melt's height is fixed by an assumed volume for each oxide, which the added thickness mostly repeats.", "note": "This is one small glass. Its step scatters from glass to glass by 0.6 to 1.2 V, depending on the layer, so only the mean of many is a prediction. A state's shares are as the DFT code divides it among the atoms, and another division would give other shares.", "zero_of_the_shifts": "The blank only adds HfO₂ to HfO₂, which should shift nothing, yet its vacuum step lies 0.26 ± 0.05 V from that of the stack with no layer, for an unknown cause. So the zero of these shifts is unsure by about that much, and those from the blank were mostly more negative than the measured ones.", "threshold_shift_of_all_cells_V": {"mean": -1.077, "standard_error": 0.091, "cells": 123, "mean_from_the_stack_with_no_layer": -0.815}, "r2SCAN": {"vacuum_step_hafnia_less_silica_eV": 0.098, "slab_gap_eV": 3.491, "highest_filled_state_shares": {"Si": 0.0, "O": 0.58, "Hf": 0.03, "Tl": 0.38, "Al": 0.0}, "lowest_empty_state_shares": {"Si": 0.01, "O": 0.36, "Hf": 0.07, "Tl": 0.55, "Al": 0.0}, "threshold_shift_V": -1.699, "largest_force_left_eV_per_angstrom": 0.08, "dopants": {"Al": {"effective_coordination_number": 4.78, "oxygen_bond_angstrom": 1.837, "share_of_its_oxygens_on_Si": 0.3, "share_of_its_oxygens_on_Hf": 0.7}, "Tl": {"effective_coordination_number": 3.15, "oxygen_bond_angstrom": 2.594, "share_of_its_oxygens_on_Si": 0.33, "share_of_its_oxygens_on_Hf": 0.78}}, "Si_O_Si_bridges": 45, "oxygens_on_one_Si": 6, "O_O_bonds": 0}, "structure_from_the_learned_potentials": {"cell_angstrom": [10.5, 10.5, 29.0], "elements": "Si Si Si Si O Si O O O O O O O O Si O Si O O O O Si Si O Si O Si Si O Si O Si O O Si O O Si Si O Si O O O Si O Si O O O O O O O O Si O O O Si O O O O O O Si O O O Si O O O O Hf Hf Hf O O Hf O Hf O Hf O O Hf O O Hf Hf O O Hf Hf O O Hf Hf O O O O Hf O O Hf O Hf O O Hf O O O O O O O Hf O O O O Hf Hf O O O O O Hf Hf O O O O O O O O Hf Hf Tl O O O Tl O Tl O O Tl Al Al Tl Tl", "tags": "10110101010010101001100110010000001010010001110011011111001011010101111012222222211112211112212111111122111221212121221211121121221112221212222211111111111111", "positions_angstrom": [[5.195, 10.473, 11.707], [0.029, 0.477, 6.251], [4.636, 2.924, 11.701], [1.38, 1.006, 9.887], [0.359, 4.674, 5.612], [9.443, 2.576, 11.035], [9.82, 3.483, 7.634], [8.785, 1.264, 11.77], [0.684, 6.24, 7.822], [6.76, 10.06, 11.966], [0.181, 1.954, 5.6], [3.672, 9.9, 7.904], [10.238, 7.598, 10.032], [10.15, 7.222, 5.623], [4.764, 3.793, 9.529], [7.643, 7.976, 5.701], [10.327, 6.174, 9.197], [6.54, 6.491, 7.499], [8.519, 3.264, 5.331], [5.0, 10.39, 10.092], [9.231, 9.051, 12.045], [5.299, 6.483, 8.511], [2.772, 0.63, 7.302], [5.944, 2.578, 15.025], [8.292, 10.242, 11.399], [7.267, 3.893, 7.554], [9.726, 9.904, 8.772], [6.303, 4.022, 15.713], [4.418, 3.445, 8.003], [9.18, 8.419, 6.128], [9.658, 9.838, 5.452], [4.358, 3.107, 6.432], [4.987, 6.878, 5.42], [2.139, 1.494, 8.53], [0.326, 5.031, 11.911], [1.559, 10.446, 6.46], [4.013, 9.46, 12.327], [0.732, 6.16, 6.192], [6.57, 6.749, 5.911], [5.3, 7.994, 9.097], [3.713, 6.039, 6.083], [9.44, 8.628, 7.747], [3.912, 6.239, 7.687], [7.646, 3.919, 16.575], [4.269, 9.219, 9.229], [3.348, 5.907, 14.739], [8.556, 4.02, 8.508], [9.779, 0.637, 7.696], [4.822, 1.431, 12.3], [1.335, 8.602, 12.054], [2.232, 6.563, 5.69], [0.37, 2.13, 10.41], [5.281, 5.351, 9.644], [10.194, 6.51, 12.375], [8.494, 3.125, 9.846], [10.375, 7.955, 11.629], [7.074, 5.351, 5.26], [8.817, 5.601, 8.831], [9.722, 3.804, 12.08], [9.993, 3.36, 6.023], [0.55, 5.186, 10.287], [5.854, 3.102, 10.574], [3.708, 4.437, 5.735], [0.597, 10.085, 9.591], [3.584, 1.677, 6.343], [1.586, 4.694, 12.806], [7.146, 3.866, 5.929], [3.517, 3.297, 10.502], [3.008, 8.629, 10.071], [8.459, 10.064, 9.788], [2.606, 9.4, 11.431], [5.812, 2.971, 5.699], [3.201, 5.654, 17.859], [0.778, 6.605, 23.687], [7.782, 6.605, 23.68], [4.282, 10.486, 22.209], [6.031, 2.651, 23.31], [7.781, 10.488, 22.211], [6.031, 4.121, 21.917], [9.533, 6.65, 21.724], [9.53, 2.65, 23.316], [0.906, 2.626, 19.451], [5.918, 1.398, 19.611], [8.997, 3.113, 18.734], [4.138, 9.581, 17.828], [6.032, 6.649, 21.724], [9.532, 4.121, 21.925], [4.488, 6.203, 16.311], [4.886, 4.054, 16.594], [4.219, 2.724, 20.096], [0.791, 9.385, 18.493], [7.782, 5.236, 22.206], [7.777, 3.798, 23.737], [0.892, 5.503, 19.786], [0.781, 5.238, 22.212], [9.605, 1.386, 19.571], [3.3, 2.586, 17.797], [7.76, 0.6, 20.046], [4.084, 2.089, 15.962], [2.615, 1.54, 19.574], [0.681, 4.153, 16.498], [4.744, 8.132, 16.478], [2.528, 1.402, 21.727], [2.53, 9.374, 21.926], [2.613, 6.894, 19.45], [0.788, 0.195, 20.141], [2.346, 8.19, 17.855], [0.779, 10.488, 22.212], [6.033, 1.398, 21.726], [6.115, 6.91, 19.683], [2.527, 6.652, 21.728], [9.847, 0.292, 17.96], [4.281, 5.237, 22.208], [5.706, 0.419, 17.868], [4.283, 6.603, 23.682], [6.141, 5.493, 15.038], [9.53, 9.373, 21.92], [4.282, 3.796, 23.735], [4.249, 0.158, 20.026], [6.032, 9.37, 21.92], [4.496, 4.122, 18.671], [6.357, 3.221, 18.828], [7.725, 5.423, 20.08], [0.78, 1.356, 23.687], [2.858, 2.941, 14.699], [9.495, 6.965, 19.517], [2.531, 2.65, 23.312], [9.949, 8.027, 17.812], [7.78, 9.047, 23.737], [0.778, 9.048, 23.738], [2.401, 0.156, 18.118], [4.274, 5.552, 20.141], [0.234, 4.176, 18.361], [2.53, 7.9, 23.314], [4.282, 9.045, 23.736], [0.781, 3.798, 23.74], [3.829, 0.161, 15.933], [7.781, 1.355, 23.686], [4.469, 8.036, 19.302], [4.28, 1.354, 23.681], [2.531, 4.123, 21.923], [9.53, 1.401, 21.73], [6.031, 7.899, 23.31], [9.53, 7.899, 23.31], [7.989, 1.395, 16.145], [9.2, 5.542, 18.083], [2.306, 0.482, 11.126], [4.465, 4.066, 12.812], [0.504, 2.394, 14.977], [7.74, 8.014, 19.444], [7.793, 8.818, 17.006], [6.05, 5.736, 18.05], [0.822, 8.002, 19.966], [6.052, 6.164, 12.715], [3.013, 4.467, 13.8], [7.693, 4.432, 18.394], [10.287, 6.302, 15.721], [2.524, 8.86, 14.97]]}, "structure_after_r2SCAN": {"cell_angstrom": [10.5, 10.5, 29.0], "elements": "Si Si Si Si O Si O O O O O O O O Si O Si O O O O Si Si O Si O Si Si O Si O Si O O Si O O Si Si O Si O O O Si O Si O O O O O O O O Si O O O Si O O O O O O Si O O O Si O O O O Hf Hf Hf O O Hf O Hf O Hf O O Hf O O Hf Hf O O Hf Hf O O Hf Hf O O O O Hf O O Hf O Hf O O Hf O O O O O O O Hf O O O O Hf Hf O O O O O Hf Hf O O O O O O O O Hf Hf Tl O O O Tl O Tl O O Tl Al Al Tl Tl", "tags": "10110101010010101001100110010000001010010001110011011111001011010101111012222222211112211112212111111122111221212121221211121121221112221212222211111111111111", "positions_angstrom": [[5.219, 10.449, 11.699], [0.029, 0.477, 6.251], [4.668, 2.899, 11.686], [1.385, 0.999, 9.892], [0.359, 4.674, 5.612], [9.454, 2.575, 11.038], [9.82, 3.483, 7.634], [8.796, 1.258, 11.758], [0.684, 6.24, 7.822], [6.782, 10.042, 11.955], [0.181, 1.954, 5.6], [3.672, 9.9, 7.904], [10.246, 7.592, 10.032], [10.15, 7.222, 5.623], [4.766, 3.791, 9.53], [7.643, 7.976, 5.701], [10.333, 6.166, 9.208], [6.54, 6.491, 7.499], [8.519, 3.264, 5.331], [5.017, 10.382, 10.083], [9.256, 9.044, 12.04], [5.299, 6.483, 8.511], [2.772, 0.63, 7.302], [6.019, 2.43, 14.972], [8.312, 10.232, 11.4], [7.267, 3.893, 7.554], [9.726, 9.904, 8.772], [6.383, 3.86, 15.676], [4.418, 3.445, 8.003], [9.18, 8.419, 6.128], [9.658, 9.838, 5.452], [4.358, 3.107, 6.432], [4.987, 6.878, 5.42], [2.139, 1.494, 8.53], [0.365, 5.013, 11.916], [1.559, 10.446, 6.46], [4.037, 9.444, 12.315], [0.732, 6.16, 6.192], [6.57, 6.749, 5.911], [5.3, 7.998, 9.077], [3.713, 6.039, 6.083], [9.44, 8.628, 7.747], [3.912, 6.239, 7.687], [7.734, 3.773, 16.538], [4.271, 9.219, 9.231], [3.482, 5.807, 14.71], [8.556, 4.02, 8.508], [9.779, 0.637, 7.696], [4.847, 1.407, 12.276], [1.352, 8.595, 12.052], [2.232, 6.563, 5.69], [0.377, 2.124, 10.403], [5.282, 5.347, 9.636], [10.248, 6.495, 12.374], [8.506, 3.123, 9.843], [10.398, 7.94, 11.634], [7.074, 5.351, 5.26], [8.817, 5.601, 8.831], [9.746, 3.798, 12.078], [9.993, 3.36, 6.023], [0.563, 5.173, 10.283], [5.867, 3.075, 10.535], [3.708, 4.437, 5.735], [0.605, 10.081, 9.573], [3.584, 1.677, 6.343], [1.636, 4.652, 12.786], [7.146, 3.866, 5.929], [3.531, 3.289, 10.503], [3.014, 8.631, 10.072], [8.465, 10.059, 9.785], [2.622, 9.394, 11.444], [5.812, 2.971, 5.699], [3.294, 5.455, 17.838], [0.884, 6.412, 23.661], [7.888, 6.412, 23.654], [4.387, 10.293, 22.184], [6.137, 2.458, 23.284], [7.887, 10.295, 22.185], [6.137, 3.928, 21.891], [9.639, 6.457, 21.698], [9.636, 2.458, 23.291], [1.004, 2.44, 19.384], [6.023, 1.209, 19.591], [9.097, 2.918, 18.697], [4.252, 9.426, 17.81], [6.138, 6.456, 21.698], [9.638, 3.929, 21.9], [4.593, 6.053, 16.342], [4.98, 3.883, 16.57], [4.317, 2.532, 20.074], [0.892, 9.184, 18.474], [7.888, 5.043, 22.181], [7.883, 3.606, 23.711], [0.99, 5.32, 19.713], [0.887, 5.045, 22.187], [9.708, 1.196, 19.548], [3.392, 2.406, 17.766], [7.862, 0.419, 20.013], [4.154, 1.941, 15.92], [2.705, 1.352, 19.551], [0.63, 3.91, 16.395], [4.838, 7.979, 16.44], [2.634, 1.209, 21.702], [2.636, 9.181, 21.9], [2.718, 6.705, 19.427], [0.89, 0.014, 20.112], [2.452, 7.995, 17.826], [0.885, 10.296, 22.187], [6.139, 1.206, 21.701], [6.224, 6.726, 19.67], [2.633, 6.46, 21.703], [9.933, 0.078, 17.942], [4.387, 5.044, 22.182], [5.82, 0.247, 17.827], [4.389, 6.41, 23.657], [6.236, 5.354, 15.04], [9.636, 9.18, 21.895], [4.388, 3.603, 23.71], [4.359, -0.03, 19.982], [6.138, 9.178, 21.894], [4.592, 3.927, 18.658], [6.453, 3.028, 18.792], [7.809, 5.214, 20.049], [0.886, 1.163, 23.662], [2.907, 2.831, 14.682], [9.617, 6.766, 19.5], [2.637, 2.457, 23.287], [10.066, 7.804, 17.798], [7.885, 8.854, 23.712], [0.884, 8.855, 23.712], [2.502, -0.04, 18.104], [4.382, 5.369, 20.114], [0.33, 3.975, 18.292], [2.636, 7.708, 23.288], [4.388, 8.852, 23.711], [0.887, 3.606, 23.714], [3.877, 0.022, 15.907], [7.887, 1.163, 23.661], [4.588, 7.851, 19.26], [4.386, 1.161, 23.656], [2.637, 3.93, 21.898], [9.636, 1.209, 21.704], [6.137, 7.706, 23.284], [9.636, 7.707, 23.284], [8.054, 1.218, 16.158], [9.277, 5.337, 18.063], [2.313, 0.472, 11.122], [4.493, 4.016, 12.81], [0.57, 2.167, 14.877], [7.859, 7.819, 19.456], [7.939, 8.678, 17.056], [6.145, 5.558, 18.025], [0.935, 7.823, 19.961], [5.681, 6.325, 12.898], [3.038, 4.369, 13.815], [7.781, 4.233, 18.392], [9.641, 5.797, 15.645], [2.54, 8.629, 15.056]]}, "run_times": ["melt and quench of 2 cells with the learned potential PET-MAD, 64 runs (158 atoms): 2,006 to 5,754 s each on 4 vCPUs (AMD EPYC, Intel Xeon).", "r²SCAN relaxation, 123 runs (158 atoms): 98 to 1,261 s each on 16 vCPUs (AMD EPYC, Intel Xeon).", "HSE06 single point, 4 runs (158 atoms): 378 to 661 s each on 16 vCPUs (AMD EPYC, Intel Xeon)."]}